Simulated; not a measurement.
{"formula": "Li2BaTcCl8", "space_group": "P-1", "property": "relaxed structure and formation energy", "method": {"name": "r²SCAN+rVV10", "program": "dft"}, "notes": ["The hull is built from a list of measured and predicted phases of these elements, in the same method. Most of those were relaxed by a learned potential and then loosely by DFT, which in a few left the potential's cell as it was.", "In our tests the cohesive energies of 22 transition metals missed by 0.4 eV per atom on average, and a compound carries its elements' errors in proportion.", "The density takes Tc's mass number as 98.", "A label such as Cl1 counts that element's sites, in the structure's order.", "The formation energy is relative to bcc Li, bcc Ba, hcp Tc and Cl₂ molecules.", "Our list of phases has no other structure of this formula, so none was compared.", "Technetium has no stable isotope, so this crystal is radioactive.", "Its gap is called direct or indirect in the zone of the magnetic cell, which is twice as large as the crystal's primitive cell and folds its bands.", "Without a U, the gap in r²SCAN+rVV10 of a compound with moments on an open d shell can be several times too narrow.", "r²SCAN+rVV10 can choose the wrong magnetic order, or give one to a crystal that really has none."], "values": {"formation_energy_eV_per_atom": -1.857, "energy_above_hull_meV_per_atom": 72, "cohesive_energy_eV_per_atom": 3.74, "band_gap_eV": 1.88, "gap_is_direct": false, "least_direct_gap_eV": 1.91, "density_g_per_cm3": 2.97, "volume_Å3_per_atom": 24.78, "magnetic_order": "antiferromagnetic", "kind_of_order_is_decided_in_this_method": true, "net_moment_μB_per_formula_unit": 0.0, "dimensions_of_bonding": 3, "is_polar": false, "nearest_neighbours_Å": {"Li–Cl": 2.32, "Tc–Cl": 2.34, "Ba–Cl": 3.1}, "neighbours": {"Li": "4 Cl at 2.32 to 2.48 Å [LiCl₄, with angles of 96 to 143°]", "Ba": "8 Cl (6 at 3.10 to 3.26 and 2 at 3.68 Å) [2 more Cl at 4.12 Å]", "Tc": "6 Cl (2 at 2.34, 2 at 2.35 and 2 at 2.40 Å) [TcCl₆ octahedron]", "Cl1": "1 Tc at 2.40 Å, 1 Li at 2.48 Å and 1 Ba at 3.26 Å", "Cl2": "1 Tc at 2.35 Å and 1 Ba at 3.10 Å", "Cl3": "1 Tc at 2.34 Å and 1 Li at 2.38 Å", "Cl4": "2 Li at 2.32 and 2.33 Å (84° apart) and 2 Ba at 3.12 and 3.68 Å"}, "shortest_distances_of_other_pairs_Å": {"Li–Li": 3.12, "Li–Tc": 3.74}, "lowest_mixture_of_other_formulas": [{"formula": "Li2TcCl6", "space_group": "R-3", "share_of_atoms": 0.75, "formation_energy_eV_per_atom": -1.562, "structure_is_from": "our own calculations"}, {"formula": "BaCl2", "space_group": "Pnma", "share_of_atoms": 0.25, "formation_energy_eV_per_atom": -3.03, "structure_is_from": "the Materials Project"}], "energy_above_that_mixture_meV_per_atom": 72}, "structure": {"cell": {"a": 5.962, "b": 6.527, "c": 8.636, "alpha": 116.74, "beta": 92.83, "gamma": 95.13}, "sites": [["Li", "2i", 0.4822, 0.6735, 0.1942], ["Ba", "1a", 0, 0, 0], ["Tc", "1b", 0, 0, 0.5], ["Cl", "2i", 0.073, 0.7105, 0.2191], ["Cl", "2i", 0.1702, 0.8013, 0.6336], ["Cl", "2i", 0.3414, 0.2225, 0.5232], ["Cl", "2i", 0.4766, 0.2746, 0.0538]], "relaxed_in": "r²SCAN+rVV10", "before_relaxation": {"source": "a calculated one from the Alexandria database", "space_group": "P-1", "cell": {"a": 6.124, "b": 6.736, "c": 8.644, "alpha": 111.52, "beta": 93.3, "gamma": 92.91}, "sites": [["Li", "2i", 0.4936, 0.6484, 0.191], ["Ba", "1a", 0, 0, 0], ["Tc", "1b", 0, 0, 0.5], ["Cl", "2i", 0.1088, 0.7489, 0.2403], ["Cl", "2i", 0.1719, 0.8068, 0.6452], ["Cl", "2i", 0.323, 0.2231, 0.5348], ["Cl", "2i", 0.4416, 0.2741, 0.0486]]}}, "notes_on_the_results": {"notes": ["DFT reaches this structure both by itself and after a learned potential has taken the relaxation's first steps. No distortion of lower symmetry was looked for, except any that an order of spins or orbitals brings, so the crystal may be unstable against one.", "Through its 4 Cl, Li shares edges with 1 Li and 1 Ba, and corners with 3 Ba and 2 Tc. Through its 8 Cl, Ba shares edges with 2 Li, 2 Ba and 2 Tc, and corners with 6 Li. Through its 6 Cl, Tc shares edges with 2 Ba, and corners with 4 Li."], "on_the_method": {"known_error": "On compounds with a large volume per atom in our tests, it missed measured formation enthalpies by 0.06 eV per atom and volumes by 1.7% on average. Its competing phases and elements may have used any of our builds. Put on one zero, their energies agreed within 0.13 meV per atom in nine of ten, but about one magnetic run in fifty ended in another state."}}, "run_times": {"relaxation_and_ground_state": ["The learned potential PET-MAD, first guess at the structure, which DFT may not use (12 atoms): 12 s on 4 vCPUs (Intel Xeon).", "r²SCAN+rVV10 single point, 23 runs (spin-polarised): from 4 s (12 atoms, 36 k-points, light settings) to 33 s (24 atoms, 75 k-points) on 16 vCPUs (Intel Xeon), summing to 4.3 min.", "r²SCAN+rVV10 single point (12 atoms, 36 k-points, light settings): 8 s on 4 vCPUs (AMD EPYC).", "r²SCAN+rVV10 relaxation, 3 runs (12 atoms, spin-polarised): from 8 s (24 k-points, 2 steps) to 11 s (36 k-points, 6 steps) on 16 vCPUs (Intel Xeon), summing to 28 s.", "r²SCAN+rVV10 single point with band energies, 3 runs (24 atoms, 75 k-points, spin-polarised): from 49 s (bands at 30 k-points) to 71 s (bands at 97 k-points) on 16 vCPUs (Intel Xeon), summing to 2.9 min.", "Together these used 2.1 vCPU-hours."]}}